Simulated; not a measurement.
{"formula": "La2RhSi3", "space_group": "P6/mmm", "property": "surface energy and work function", "of": {"face": "(2 0 -2 1)", "termination": "RhSi3, with 4 La at 0.46 Å beneath it as cut"}, "method": {"name": "r²SCAN on a slab", "program": "dft", "known_error": "In our r²SCAN tests, work functions were 0.2 eV too low on average and up to 0.7 (37 faces of 16 crystals), and five elements' mean surface energies within 21% of measurement; compounds' are untested."}, "notes": ["The surface stress is rough: in our test on one face of a metal, it went from 0.8 to 1.9 N/m with the mesh and the thickness.", "The cut breaks 19.2 La–Si (3.24 Å), 6.4 La–Rh (3.24 Å), 2.1 Rh–Si (2.39 Å) and 2.1 Si–Si (2.39 Å) bonds per nm², for the two new faces together.", "The slab is bare and stoichiometric. A learned potential (PET-OMat) chose its cut and starting positions, from which r²SCAN relaxed it. A reconstruction may have been missed, and no other thickness was tried."], "structure": {"cell": {"a": 8.293, "c": 4.37}, "sites": [["La", "1a", 0, 0, 0], ["La", "3f", 0.5, 0, 0], ["Rh", "2d", "1/3", "2/3", 0.5], ["Si", "6m", 0.1667, 0.3334, 0.5]], "relaxed_in": "r²SCAN", "starting_structure": "a calculated one from the Materials Project", "slab": {"atoms": 48, "thickness_A": 11.1, "surface_cell": {"a": 8.29, "b": 12.05, "gamma": 69.9}}}, "values": {"surface_energy_J_per_m2": 1.17, "work_function_eV": 3.46, "tensile_surface_stress_averaged_over_directions_N_per_m": 1.0, "outer_atoms_move_out_from_slab_middle_A": {"Si": -0.13, "Rh": -0.76}}, "ground_state": {"method": "r²SCAN", "program": "dft", "energy_above_hull_meV_per_atom": 0, "magnetic_order": "none"}, "notes_on_the_results": {"notes": ["The remaining notes are on the crystal's structure and ground state.", "The crystal's relaxation began in space group P6_3/mmc with 24 atoms in the primitive cell, and ended within 0.03 Å of the higher symmetry of space group P6/mmm."]}, "run_times": {"this_property": ["The learned potential PET-OMat, first guess at the structure, which DFT may not use (12 atoms): 11 s on 4 vCPUs (AMD EPYC).", "The learned potential PET-OMat, screening and relaxations of candidate slabs, 3 runs (at most 112 atoms): from 26 s (1 face) to 2.3 min (11 faces) on 16 vCPUs (AMD EPYC), summing to 3.8 min.", "r²SCAN relaxation in a fixed cell, 4 runs (cell with vacuum, 6 steps): from 29 s (36 atoms, 25 k-points) to 65 s (48 atoms, 15 k-points) on 16 vCPUs (AMD EPYC), summing to 3.1 min.", "r²SCAN single point, 6 runs: from 30 s (36 atoms, 49 k-points, cell with vacuum) to 63 s (48 atoms, 49 k-points, cell with vacuum) on 16 vCPUs (AMD EPYC), summing to 4.2 min.", "r²SCAN single point (12 atoms, 735 k-points): 24 s on 4 vCPUs (AMD EPYC).", "Together these used 3.0 vCPU-hours.", "These runs were for 4 cuts of its faces together."]}}